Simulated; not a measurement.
{"formula": "CoFeAlO4", "space_group": "P4_122", "property": "magnetic ground state among collinear orders", "method": {"name": "r²SCAN+U (U = 2.3 eV on Co and 2.5 eV on Fe)", "program": "dft", "known_error": "On oxides and halides with a U in our tests, it told rightly whether a magnet has a net moment or is an antiferromagnet in 158 of 184, missed measured ordered moments by 0.3 μB on average, and gave an order to 10 of 11 that really have none. Its competing phases and elements may have used one too. Put on one zero, their energies agreed within 0.13 meV per atom in nine of ten, but about one magnetic run in fifty ended in another state."}, "notes": ["The moments are spins alone, and a site's is that within a sphere whose radius is about 0.4 of its atom's shortest bond.", "A label such as O1 counts that element's sites, in the structure's order.", "In our tests on oxides, the gap in r²SCAN with a U missed measured ones by 0.5 eV on average, and was about as often too wide as too narrow."], "caution": "Some of these results are doubtful; see the notes after them.", "values": {"magnetic_order": "ferrimagnetic", "kind_of_order_is_decided_in_this_method": true, "net_moment_μB_per_formula_unit": 2.0, "magnetisation_T": 0.33, "site_moments_μB": {"Co": -2.48, "Fe": 4.0, "O1": 0.15, "O2": 0.06}, "list_of_orders": [{"order": "the ground state's order (spins opposed in none of the Fe–Fe pairs at 2.98 Å, all of the Co–Fe pairs at 3.40 Å and all at 3.43 Å)", "energy_meV_per_magnetic_atom": -58}, {"order": "spins opposed in none of the Fe–Fe pairs at 2.98 Å, none of the Co–Fe pairs at 3.40 Å and all at 3.43 Å", "energy_meV_per_magnetic_atom": -46}, {"order": "spins opposed in none of the Fe–Fe pairs at 2.98 Å, 3/4 of the Co–Fe pairs at 3.40 Å and 3/4 at 3.43 Å", "energy_meV_per_magnetic_atom": -46}, {"order": "spins opposed in all of the Fe–Fe pairs at 2.98 Å, half of the Co–Fe pairs at 3.40 Å and half at 3.43 Å", "energy_meV_per_magnetic_atom": -35}, {"order": "parallel spins", "energy_meV_per_magnetic_atom": 0}]}, "measured": ["Measured on CoFeAlO4 (spinel, Fd-3m): saturation moment per atom 0.133 μB (0 K)."], "structure": {"cell": {"a": 5.865, "c": 8.25}, "sites": [["Co", "4c", 0.2509, 0.2509, 0.375], ["Fe", "4a", 0, 0.2573, 0], ["Al", "4b", 0.5, 0.2576, 0], ["O", "8d", 0.032, 0.2622, 0.7546], ["O", "8d", 0.2622, 0.4801, 0.9812]], "relaxed_in": "r²SCAN+U (U = 2.3 eV on Co and 2.5 eV on Fe)", "starting_structure": "a calculated one from the Open Quantum Materials Database"}, "ground_state": {"method": "r²SCAN+U", "program": "dft", "energy_above_hull_meV_per_atom": 11}, "notes_on_the_results": {"notes": ["By their coarse meshes of k-points, the list's energies can be several meV off.", "Spins are parallel out to 2.97 Å, and opposed in all of the Co–Fe pairs at 3.40 Å and in all at 3.43 Å.", "This is the lowest state found from 32 collinear starts. The list's distances and energies, per Co or Fe atom, are from rougher runs with fewer k-points, on the structure relaxed from parallel spins. With the two compared states relaxed and with the full k-points, this state lies 60 meV per Co or Fe atom below parallel spins. The list leaves out further states, from −44 up.", "The electrons with a U may settle in several states, and this is the lowest that a search found in this cell."]}}